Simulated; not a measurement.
{"formula": "CsCuSc2S4", "space_group": "Cmcm", "property": "electric field gradients and quadrupole couplings", "method": {"name": "r²SCAN", "program": "dft", "known_error": "In our tests on 74 crystals, 83 quadrupole couplings of various elements lay typically 10% from the measured ones, and within 25% four times in five, though small ones can be far off."}, "notes": ["The gradients are for atoms at rest. Vzz is the tensor's principal value of largest size. A coupling is the size of eQVzz/h, for the isotope's tabulated quadrupole moment Q (Stone, IAEA, INDC(NDS)-0833, 2021). A site's number counts its element's sites in the structure's order.", "The remaining notes are on the crystal's structure and ground state.", "r²SCAN puts Cu's and Ag's filled d levels too high, so such a compound's gap is typically 0.6 to 1.1 eV too narrow, and can close."], "caution": "Some of these results are doubtful; see the notes after them.", "structure": {"cell": {"a": 3.836, "b": 13.662, "c": 13.352}, "sites": [["Cs", "4c", 0, 0.1087, 0.25], ["Cu", "4c", 0, 0.8296, 0.25], ["Sc", "8f", 0, 0.3675, 0.0632], ["S", "4a", 0, 0, 0], ["S", "4c", 0, 0.4184, 0.25], ["S", "8f", 0, 0.2509, 0.5995]], "relaxed_in": "r²SCAN", "starting_structure": "a calculated one, made by putting other elements into a structure from the Materials Project or the Crystallography Open Database and relaxing it with the learned potential PET-OMat"}, "values": {"sites": {"Cs": {"Vzz_1e21_V_per_m2": 6.35, "asymmetry": 0.99, "isotope": "133Cs", "quadrupole_coupling_size_MHz": 0.526, "highest_NQR_line_MHz": 0.101}, "Cu": {"Vzz_1e21_V_per_m2": -3.19, "asymmetry": 0.47, "Vzz_axis": "along a", "isotope": "63Cu", "quadrupole_coupling_size_MHz": 17.0, "highest_NQR_line_MHz": 8.8}, "Sc": {"Vzz_1e21_V_per_m2": 0.9, "asymmetry": 0.78, "isotope": "45Sc", "quadrupole_coupling_size_MHz": 4.8, "highest_NQR_line_MHz": 0.961}, "S1": {"Vzz_1e21_V_per_m2": -3.95, "asymmetry": 0.38, "isotope": "33S", "quadrupole_coupling_size_MHz": 6.63, "highest_NQR_line_MHz": 3.4}, "S2": {"Vzz_1e21_V_per_m2": 3.26, "asymmetry": 0.79, "isotope": "33S", "quadrupole_coupling_size_MHz": 5.47, "highest_NQR_line_MHz": 3.0}, "S3": {"Vzz_1e21_V_per_m2": 3.37, "asymmetry": 0.0, "isotope": "33S", "quadrupole_coupling_size_MHz": 5.66, "highest_NQR_line_MHz": 2.83}}}, "ground_state": {"method": "r²SCAN", "program": "dft", "energy_above_hull_meV_per_atom": 66, "magnetic_order": "none"}, "notes_on_the_results": {"notes": ["By Löwdin's projections, Cu's d orbitals hold 9.74 electrons, and dxy + dx²−y² − (dxz + dyz)/2 − dz² is −0.02, with z along the axis of Vzz. These counts move charge from anions to cations, so they compare only between sites with like neighbours, and to about 0.03 electron. A positive imbalance makes Vzz more positive, but uneven p orbitals, which aren't counted, often outweigh it.", "Where the asymmetry is near 1, Vzz's sign and axis say little."]}, "run_times": {"this_property": ["r²SCAN single point with electric field gradients (16 atoms, 180 k-points): 5 s on 16 vCPUs (AMD EPYC).", "r²SCAN single point (16 atoms, 180 k-points): 10 s on 16 vCPUs (AMD EPYC).", "Together these used 4.0 vCPU-minutes."]}}